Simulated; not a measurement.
{"formula": "ScZr2Ru4Ga", "space_group": "R-3m", "property": "electric field gradients and quadrupole couplings", "method": {"name": "r²SCAN", "program": "dft", "known_error": "In our tests on 74 crystals, 83 quadrupole couplings of various elements lay typically 10% from the measured ones, and within 25% four times in five, though small ones can be far off."}, "notes": ["The gradients are for atoms at rest. Vzz is the tensor's principal value of largest size. A coupling is the size of eQVzz/h, for the isotope's tabulated quadrupole moment Q (Stone, IAEA, INDC(NDS)-0833, 2021). A site's number counts its element's sites in the structure's order."], "caution": "Some of these results are doubtful; see the notes after them.", "structure": {"cell": {"a": 4.509, "c": 21.853}, "sites": [["Sc", "3a", 0, 0, 0], ["Zr", "6c", 0, 0, 0.2458], ["Ru", "6c", 0, 0, 0.1247], ["Ru", "6c", 0, 0, 0.3771], ["Ga", "3b", 0, 0, 0.5]], "relaxed_in": "r²SCAN", "starting_structure": "a calculated one from the Alexandria database"}, "values": {"sites": {"Sc": {"Vzz_1e21_V_per_m2": 0.63, "asymmetry": 0.0, "isotope": "45Sc", "quadrupole_coupling_size_MHz": 3.33, "highest_NQR_line_MHz": 0.714}, "Zr": {"Vzz_1e21_V_per_m2": 0.76, "asymmetry": 0.0, "isotope": "91Zr", "quadrupole_coupling_size_MHz": 3.21, "highest_NQR_line_MHz": 0.964}, "Ru1": {"Vzz_1e21_V_per_m2": 7.92, "asymmetry": 0.0, "isotope": "101Ru", "quadrupole_coupling_size_MHz": 88.1, "highest_NQR_line_MHz": 26.4}, "Ru2": {"Vzz_1e21_V_per_m2": -2.87, "asymmetry": 0.0, "isotope": "101Ru", "quadrupole_coupling_size_MHz": 32.0, "highest_NQR_line_MHz": 9.59}, "Ga": {"Vzz_1e21_V_per_m2": -1.42, "asymmetry": 0.0, "Vzz_axis": "along c (towards a neighbouring Ru)", "isotope": "69Ga", "quadrupole_coupling_size_MHz": 5.88, "highest_NQR_line_MHz": 2.94}}}, "ground_state": {"method": "r²SCAN", "program": "dft", "energy_above_hull_meV_per_atom": 3, "magnetic_order": "none"}, "notes_on_the_results": {"notes": ["By Löwdin's projections, Ga's p orbital along the axis of Vzz holds 0.80 electrons, and the two across it 0.78 each on average. These counts move charge from anions to cations, so they compare only between sites with like neighbours, and to about 0.03 electron. In our tests an imbalance of under 0.2 electron followed the gradient poorly.", "At Sc, Zr, Ru1 and Ru2, a coarser mesh of k-points may change the gradient by up to a quarter, or by 0.04 × 10²¹ V/m² where it is small."]}, "run_times": {"this_property": ["r²SCAN single point with electric field gradients (8 atoms, 2,916 k-points): 13 s on 16 vCPUs (AMD EPYC).", "r²SCAN single point with electric field gradients (8 atoms, 1,372 k-points): 27 s on 4 vCPUs (AMD EPYC).", "r²SCAN single point (8 atoms, 864 k-points): 26 s on 4 vCPUs (AMD EPYC).", "Together these used 7.0 vCPU-minutes."]}}